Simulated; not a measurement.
{"formula": "GaS", "space_group": "R-3m", "property": "point defect", "of": {"defect": "Cl on S's site"}, "method": {"name": "HSE06 supercell at one k-point, with the atoms held where r²SCAN+rVV10 left them after a search in PBEsol, and corrected for its size", "program": "VASP 6.6.1, with our DFT code for the band gap and the permittivities, and pydefect 0.10.1 for the correction", "known_error": "Twenty donors' levels were 0.13 eV from measured ones on average, but the eight deeper than 0.1 eV were 0.3 off and the worst 1.2."}, "notes": ["Charges from +1 to −3 were calculated, in a supercell of 48 atoms whose images lie 10.8 Å apart. There, at one mean-value k-point, away from Γ, VASP relaxed 15 defect structures with PBEsol, and then, with r²SCAN+rVV10, the best at each charge that the defect held. A relaxation stops, often at its first step in the second functional, once it is predicted to gain under 4 meV more in the first or 8 meV in the second, and that gain is counted. One that runs out of steps may have up to 50 meV left. The size correction (after Kumagai and Oba) uses a static permittivity of 5.4 to 9.5 by axis.", "Only the nearest neighbours are listed, so longer bonds may be left out.", "The remaining notes are on the crystal's structure and ground state.", "A real form can lie above another if it is made at high pressure or temperature. DFT can also misrank two forms, as r²SCAN puts rutile above anatase, and hcp Co above bcc.", "The gap in r²SCAN+rVV10 is typically 20 to 30% too narrow, by our tests."], "caution": "Some of these results are doubtful; see the notes after them.", "structure": {"cell": {"a": 3.588, "c": 23.256}, "sites": [["Ga", "6c", 0, 0, 0.0523], ["S", "6c", 0, 0, 0.2351]], "relaxed_in": "r²SCAN+rVV10", "starting_structure": "a calculated one from the Materials Project"}, "values": {"host_band_gap_eV": 2.42, "stable_charges": [1, -1], "transition_levels": [{"charges": "+1/-1", "above_valence_band_eV": 1.74, "below_conduction_band_eV": 0.68}]}, "ground_state": {"method": "r²SCAN+rVV10", "program": "our DFT code", "energy_above_hull_meV_per_atom": 6, "magnetic_order": "none"}, "notes_on_the_results": {"notes": ["VASP then ran HSE06 on five of the defect's structures and on the perfect cell, with the atoms held. Those are the states that were stable in r²SCAN or might become so, and the hybrid hasn't tested any other charge. The valence-band top is the perfect cell's highest level, moved by r²SCAN's step from its k-point to the true top, and the gap of 2.4 eV is HSE06's by our DFT code.", "As the Fermi level rises through the gap, the defect's charge goes from +1 to −1. (+1/−1) lies 1.74 eV above the valence-band top and 0.68 eV below the conduction-band bottom. It takes more than one electron at once (negative U), and there the charge 0 lies 0.14 eV higher.", "Counting from the valence-band top, the study from r²SCAN+rVV10's energies, in the same gap, has (+1/−1) at 1.64 eV.", "At a charge of +1, it has 3 Ga at 2.48 Å, where S had 3 Ga at 2.33 Å. At a charge of −1, it has 2 Ga at 2.27 to 2.74 Å, where S had 3 Ga at 2.33 Å (of which 1 Ga is now 3.01 Å away), and lies 0.8 Å off the site.", "HSE06 often makes so wide a gap too narrow, by a few tenths of an eV or, in the widest, by over 2 eV, so levels may lie further from one edge or both than is given, and one just inside the true gap may be missed.", "The remaining notes are on the crystal's structure and ground state.", "The crystal lies 6 meV per atom above another structure of this formula, a measured one (COD 9008966) in space group P6_3/mmc."]}, "run_times": {"this_property": ["Our DFT code, r²SCAN single point, 2 runs (4 atoms): 3 s (100 k-points) and 9 s (512 k-points) on 4 vCPUs (Intel Xeon).", "Our DFT code, r²SCAN single point with band energies, 3 runs (4 atoms): from 3 s (100 k-points, bands at 25 k-points) to 5 s (100 k-points, bands at 94 k-points) on 4 vCPUs, summing to 11 s.", "Our DFT code, HSE06 single point with band energies (4 atoms, 100 k-points, bands at 2 k-points): 8 s on 16 vCPUs (AMD EPYC).", "Our DFT code, r²SCAN DFPT Γ-point phonons, permittivity and Born charges with their ground state (4 atoms, 242 k-points, 512-point k-mesh for the density and further k-points of its own for the field's response): 44 s on 4 vCPUs (Intel Xeon 6975P-C).", "pydefect, finite-size charge corrections, 20 runs: 2 to 3 s each on 4 vCPUs (AMD EPYC), summing to 57 s.", "Its runs, timed or not, include those on the perfect crystal, and the semilocal search for the defect's structures."]}}